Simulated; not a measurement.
{"formula": "MnPd2", "space_group": "Pnma", "property": "barrier to an atom's migration", "of": {"atom": "Pd", "mechanism": "interstitial", "path": "the easiest"}, "method": {"name": "a search for hops in the learned potential PET-OMat, which gave no path to be calculated in r²SCAN", "program": "UPET 0.3.1 and ASE 3.30", "known_error": "For self-interstitials in our tests, plain r²SCAN was within 0.06 eV of the measured barrier in four pure metals, and 0.8 eV above it in platinum."}, "notes": ["The search ran in the learned potential PET-OMat, in a supercell of 48 atoms that repeats every 9.7 Å, with the crystal's lattice held. The interstitial and its saddles were then relaxed again in a cell of 288 atoms (16.3 Å), whose energies are given.", "Within one search, any second potential only recalculates the energies, with no atom moved, and its figures aren't given here.", "The remaining notes are on the crystal's structure and ground state.", "r²SCAN can give a metal moments that are too large, or that the real one lacks, and can choose the wrong order.", "r²SCAN's large moments on Mn made several metals' volumes over 5% too large in our tests."], "values": {"barrier_eV": null}, "structure": {"cell": {"a": 5.465, "b": 4.004, "c": 8.144}, "sites": [["Mn", "4c", 0.1465, 0.25, 0.0932], ["Pd", "4c", 0.0956, 0.25, 0.7617], ["Pd", "4c", 0.1428, 0.25, 0.4237]], "relaxed_in": "r²SCAN", "starting_structure": "a calculated one from the Materials Project"}, "ground_state": {"method": "r²SCAN", "program": "dft", "energy_above_hull_meV_per_atom": 0, "magnetic_order": "antiferromagnetic"}, "notes_on_the_results": {"notes": ["No barrier is given, since in the learned potential PET-OMat the extra Pd takes a site of Mn and pushes that atom out, which would then move on in its place.", "The interstitial can rest in several forms. Form A is at (0.03, 0.75, 0.02), with 3 Mn at 2.25 to 2.45 Å and 6 Pd at 2.43 to 2.78 Å. Form B, which is as low, is at (0.32, 0.25, 0.19), with 1 Mn at 2.21 Å and 8 Pd at 2.45 to 2.84 Å (1 atom of Mn has moved 1.1 Å). Form C, which is 0.68 eV higher, is a pair of Pd atoms 2.34 Å apart that share one Pd2 site.", "Energies are counted from the interstitial's lowest form. The interstitial's lowest hops are one from form A to form B, in which 2 atoms move together, by 1.99 and 1.95 Å, with its saddle at 0.52 eV (0.76 in the smaller cell); one from form B to form B, in which 2 atoms move together, by 2.15 and 2.14 Å, at 0.69 eV (0.91 in the smaller cell); one from form A to form B, in which 2 atoms move together, by 2.14 and 1.94 Å, at 0.72 eV (0.93 in the smaller cell); one from form A to form C, in which 3 atoms move together, by 1.94, 1.92 and 1.19 Å, at 0.82 eV; one from form B to form C, in which 2 atoms move together, by 1.15 and 1.11 Å, at 0.87 eV. Of 29 candidate hops, 24 were followed to a saddle, and 15 of those proved to be several hops in a row. The search dropped 2 of the 29 beforehand, for lying over about 5 eV halfway or for sliding to another resting place.", "As the potential relaxes them, without DFT, the hops that it followed to a saddle cross the crystal along b at 0.69 eV, which fails a check and may be far off. That figure doesn't count as a value. Every barrier, place, length and energy here, but the perfect crystal's, comes from structures that the learned potential relaxed and DFT didn't."]}, "run_times": {"this_property": ["The learned potential PET-OMat, relaxations and nudged elastic bands for an interstitial's hops, then single points of the smaller cell in MACE-MPA-0 (49 atoms, at least 24 paths, minima and saddles relaxed again with 289 atoms): 2.1 h on 16 vCPUs (AMD EPYC)."]}}